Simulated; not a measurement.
{"formula": "Sc3RhGa12", "space_group": "P4/mmm", "property": "orbital make-up of the electronic states", "method": {"name": "r²SCAN, with Löwdin's projections of the states", "program": "our DFT code", "known_error": "In our tests on 61 crystals, our DFT code and VASP agreed within 0.05 eV on a centre and 1 point on a share nine times in ten, but another choice of orbitals often changes a share by 10 to 60% of itself, and typically moves a centre by 0.1 eV, or by 0.3 for an early metal's d and 0.7 for a metal's p."}, "notes": ["Our DFT code projects the states on free atoms' orbitals, made orthogonal by Löwdin's method, and our own script averages over energy, so counts and shares are approximate.", "A shell's centre is the mean energy of the middle 80% of its filled states, over all its element's atoms, and its marks are the means around their 10% and 90% points. Its count includes its share of the bonds, so a formally empty shell has one too.", "Energies are from the Fermi level, and states are counted down to −12 eV, or −17 for Sc 3d, Ga 4s and Ga 4p. A shell may have gaps between its marks, so its centre is a mean and needn't be a level. Weight in a distant band can pull a mark far out, and the centre too.", "Densities of states are of both spins, and are converged to about 5%, except beside narrow peaks and in dips. Those at the Fermi level are averaged over about 0.1 eV, so beside a steep edge they take in its tail.", "The rest of the states lies in shells that aren't named, such as most elements' outer s, or in no orbital, as between the atoms. Most metals' empty p shells aren't projected on, so their neighbours' counts and shares take in part of that weight.", "The d shell of Sc is wide enough to take in part of the neighbours' states, so its weight in the filled states and at the Fermi level can be too high."], "values": {"filled_shells": {"Sc 3d": {"electrons_per_atom": 2.1, "centre_eV": -2.35, "lower_mark_eV": -6.3, "upper_mark_eV": -0.4}, "Rh 4d": {"electrons_per_atom": 8.4, "centre_eV": -2.84, "lower_mark_eV": -5.2, "upper_mark_eV": -0.9}, "Ga 4s": {"electrons_per_atom": 1.1, "centre_eV": -6.59, "lower_mark_eV": -10.4, "upper_mark_eV": -1.9}, "Ga 4p": {"electrons_per_atom": 2.1, "centre_eV": -4.18, "lower_mark_eV": -9.1, "upper_mark_eV": -1.0}}, "states_at_the_fermi_level_per_eV_per_atom": 0.38, "mean_states_per_eV_per_atom_in_ranges_from_the_fermi_level": {"−1.5 to 0 eV": 0.37, "−0.3 to 0 eV": 0.37, "0 to 0.3 eV": 0.41, "0 to 1.5 eV": 0.4}, "shares_at_the_fermi_level_percent": {"Ga 4p": 41, "Sc 3d": 25, "Ga 4s": 20, "Rh 4d": 11, "the rest": 4}, "states_at_the_fermi_level_per_eV_per_atom_of_its_element": {"Sc 3d": 0.51, "Rh 4d": 0.67, "Ga 4s": 0.1, "Ga 4p": 0.21}}, "structure": {"cell": {"a": 4.067, "c": 15.855}, "sites": [["Sc", "1a", 0, 0, 0], ["Sc", "2g", 0, 0, 0.2571], ["Rh", "1b", 0, 0, 0.5], ["Ga", "1c", 0.5, 0.5, 0], ["Ga", "1d", 0.5, 0.5, 0.5], ["Ga", "2h", 0.5, 0.5, 0.2574], ["Ga", "4i", 0, 0.5, 0.1285], ["Ga", "4i", 0, 0.5, 0.3888]], "relaxed_in": "r²SCAN", "starting_structure": "a calculated one from the Alexandria database"}, "ground_state": {"method": "r²SCAN", "program": "our DFT code", "energy_above_hull_meV_per_atom": 90, "magnetic_order": "none"}, "notes_on_the_results": {"notes": ["Within 1.5 eV of the Fermi level the density of states, per eV and atom and averaged over about 0.1 eV, is highest (0.55) at +1.35 eV. Within 1.5 eV of the Fermi level it is lowest (0.30) at −1.15 eV."]}, "run_times": {"this_property": ["Our DFT code, r²SCAN single point with density of states (16 atoms, 243 k-points, 1,280-point k-mesh for the density of states): 48 s on 16 vCPUs (Intel Xeon)."]}}